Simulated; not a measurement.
{"formula": "LaZrZn2", "space_group": "P4/mmm", "property": "relaxed structure and formation energy", "method": {"name": "r²SCAN", "program": "dft", "known_error": "On alloys and other crystals with few anions or none in our tests, it missed measured formation enthalpies by 0.05 eV per atom and volumes by 1.5% on average. Its competing phases and elements may have used any of our builds. Put on one zero, their energies agreed within 0.13 meV per atom in nine of ten, but about one magnetic run in fifty ended in another state."}, "notes": ["The hull is built from a list of measured and predicted phases of these elements, in the same method. Most of those were relaxed by a learned potential and then loosely by DFT, which in a few left the potential's cell as it was.", "In our tests the cohesive energies of 22 transition metals missed by 0.4 eV per atom on average, and a compound carries its elements' errors in proportion.", "The states at the Fermi level are averaged over about 0.1 eV.", "Our list of phases has no other structure of this formula, so none was compared."], "values": {"formation_energy_eV_per_atom": -0.271, "energy_above_hull_meV_per_atom": 54, "cohesive_energy_eV_per_atom": 3.41, "band_gap_eV": 0.0, "states_at_fermi_level_per_eV_per_atom": 0.71, "unenhanced_sommerfeld_coefficient_mJ_per_K2_per_mol_of_atoms": 1.67, "density_g_per_cm3": 6.83, "volume_Å3_per_atom": 21.92, "magnetic_order": "none", "dimensions_of_bonding": 3, "is_polar": false, "nearest_neighbours_Å": {"Zr–Zn": 2.86, "La–Zn": 3.27}, "neighbours": {"La": "8 Zn at 3.27 Å, 4 La at 3.49 Å and 2 Zr at 3.61 Å", "Zr": "8 Zn at 2.86 Å, 4 Zr at 3.49 Å and 2 La at 3.61 Å", "Zn": "4 Zr at 2.86 Å, 1 Zn at 2.92 Å and 4 La at 3.27 Å"}, "lowest_mixture_of_other_formulas": [{"formula": "LaZn", "space_group": "Pm-3m", "share_of_atoms": 0.5, "formation_energy_eV_per_atom": -0.329, "structure_is_from": "the Materials Project"}, {"formula": "ZrZn", "space_group": "Pm-3m", "share_of_atoms": 0.5, "formation_energy_eV_per_atom": -0.322, "structure_is_from": "the Materials Project"}], "energy_above_that_mixture_meV_per_atom": 54}, "structure": {"cell": {"a": 3.486, "c": 7.216}, "sites": [["La", "1a", 0, 0, 0], ["Zr", "1b", 0, 0, 0.5], ["Zn", "2h", 0.5, 0.5, 0.2979]], "relaxed_in": "r²SCAN", "before_relaxation": {"source": "a calculated one from the Alexandria database", "space_group": "P4/mmm", "cell": {"a": 3.509, "c": 7.212}, "sites": [["La", "1a", 0, 0, 0], ["Zr", "1b", 0, 0, 0.5], ["Zn", "2h", 0.5, 0.5, 0.2949]]}}, "notes_on_the_results": {"notes": ["DFT reaches this structure both by itself and after a learned potential has taken the relaxation's first steps. No distortion of lower symmetry was looked for, except any that an order of spins or orbitals brings, so the crystal may be unstable against one.", "The formation energy is relative to double hcp La, ω-Zr (lower in r²SCAN than its usual form) and hcp Zn.", "No lower state came from starting with parallel or opposed spins. The relaxation ended with a net 0.05 μB in its cell of 4 atoms, which counts as only a trace, so the final run had no spin."]}, "run_times": {"relaxation_and_ground_state": ["The learned potential PET-MAD, first guess at the structure, which DFT may not use (4 atoms): 10 s on 4 vCPUs (AMD EPYC).", "r²SCAN single point, 17 runs: from 6 s (4 atoms, 392 k-points, light settings) to 32 s (8 atoms, 200 k-points, spin-polarised, light settings) on 4 vCPUs (AMD EPYC), summing to 3.9 min.", "r²SCAN relaxation, 5 runs (4 atoms, spin-polarised): from 16 s (192 k-points, 4 steps) to 50 s (432 k-points, 7 steps) on 4 vCPUs (AMD EPYC), summing to 2.5 min.", "r²SCAN relaxation (4 atoms, 2,352 k-points, 5 steps): 12 s on 16 vCPUs (AMD EPYC).", "r²SCAN single point with band energies (4 atoms, 486 k-points, bands at 242 k-points): 11 s on 4 vCPUs (AMD EPYC).", "Together these used 30 vCPU-minutes."]}}